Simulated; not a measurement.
{"formula": "RbTi2(PO4)3", "space_group": "R-3c", "property": "the elastic constants, and the bulk, shear and Young's moduli", "method": {"name": "small strains, starting from the crystal as relaxed in vdW-DF2", "program": "VASP 6.6.1", "run_in": "vdW-DF2", "as_run": ["VASP strained the relaxed crystal, in vdW-DF2."], "in_general": "The cell is strained slightly along each independent direction, its atoms are relaxed, and the elastic constants are read from the stresses, in the ground state's own method and magnetic order. The moduli are Hill's means for a dense polycrystal at 0 K. They say how a perfect crystal gives at first, and nothing of when it yields or breaks. Our DFT code, VASP or ABINIT gives the forces and stresses, and our own scripts fit the constants to them. Outside our DFT code they also relax the atoms, and they correct VASP's stress for its cutoff."}, "notes": ["VASP strained the relaxed crystal, in vdW-DF2."], "values": {"bulk_modulus_in_GPa": 112, "shear_modulus_in_GPa": 56, "Young's_modulus_in_GPa": 143}, "structure": {"cell": {"a": 8.482, "c": 24.06}, "sites": [["Rb", "6b", 0, 0, 0], ["Ti", "12c", 0, 0, 0.1511], ["P", "18e", 0.2799, 0, 0.25], ["O", "36f", 0.0312, 0.201, 0.8983], ["O", "36f", 0.065, 0.2127, 0.1994]], "relaxed_in": "vdW-DF2", "starting_structure": "a measured one from the Crystallography Open Database"}, "notes_on_the_results": {"notes": ["Elastic constants in GPa (atoms relaxed under strains of about 1%, x along a and y in the plane of a and b): C₁₁ = 159, C₁₂ = 64.5, C₁₃ = 92.5, C₃₃ = 211, C₄₄ = 74.8, C₁₄ = −8.8.", "A polycrystal, by Hill's mean: bulk modulus 112 GPa, shear modulus 55.7 GPa, Young's modulus 143 GPa, Poisson's ratio 0.29."]}, "run_times": {"this_calculation": ["The learned potential PET-OMat, finite-difference Hessian to precondition DFT's relaxation, 5 runs (36 atoms): 10 to 17 s each on 4 vCPUs (AMD EPYC), summing to 78 s.", "VASP, vdW-DF2 relaxation in a fixed cell for the elastic constants, 5 runs (36 atoms, 50 k-points): from 7.6 min (2 steps) to 22 min (5 steps) on 32 vCPUs (AMD EPYC), summing to 83 min.", "Together these used 44 vCPU-hours."]}}